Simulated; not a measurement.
{"material": "amorphous Ta₀.₈Al₀.₂O₂.₃ on SiGe₃", "family": "amorphous insulators on silicon, germanium and other cubic channels", "design": {"channel": "SiGe3", "host": "Ta", "guest": "Al", "share": 0.2, "nitrogen": 0}, "what": "one cell of amorphous Ta₀.₈Al₀.₂O₂.₃", "formula": "Al6Ta24O69", "method": "Quenched from the melt with the learned potential PET-MAD, which also gave the vibrations, and relaxed with its cell in r²SCAN (our DFT code). The gap with vibrations is from one snapshot, so its difference from the gap at rest is noisy. A gap is at Γ. It passes over one filled level for every 20 anions, and up to as many empty ones that are spread over fewer than ten atoms. The optical permittivity is from r²SCAN in VASP.", "check_against_measurements": {"summary": "This method failed its check, against internal photoemission from one group on 12 channels and photoemission from seven groups on silicon. Between channels, a change in the insulator's conduction edge over the channel's valence edge was 0.68 eV off (root mean square), where 0.5 was allowed and predicting no change gives 0.70. A change of insulator was 0.69 eV off for electrons, against 0.64, and 0.87 for holes, against 0.92. Without silica, both were about twice as far off as predicting no change. Against internal photoemission, the conduction edges of insulators other than silica lay 0.5 eV too low on silicon, on average, and 0.5 eV too high on germanium. Barriers for holes were 0.7 eV too high on average, and Al₂O₃'s and HfO₂'s on silicon 0.9 to 2.3 eV too high. Nine of the alloy channels weren't compared, SiGe among them. The channel's gap, which the barrier for electrons subtracts, is unchecked, as are the density, the permittivity and the bonds.", "properties": {}}, "caveats": ["By our own rule, a cell is partly crystallised if its cations' strongest Bragg peak is over half a perfect crystal's. Glassy ones have 0.15 to 0.4 of it, and some lie between.", "The hybrid's gaps of these glasses can miss those of real films by about 2 eV either way. Silica's is 9.9 eV against a measured 8.9 (Afanas'ev and Stesmans, 2000)."], "quench_ps": 13.8, "partly_crystallised": false, "density_g_cm3": 6.497, "optical_permittivity_zz": 3.786, "gap_ev": {"r2scan": 4.057, "hse06": 5.103, "dielectric_dependent_pbe0": 6.001, "dielectric_dependent_pbe0_with_vibrations": 5.806}, "cations": {"Al": {"anions_around": 4.333, "median_bond_angstrom": 1.791}, "Ta": {"anions_around": 5.542, "median_bond_angstrom": 1.963}}, "largest_force_left_ev_angstrom": 0.047, "structure_from_learned_potential": {"lattice_angstrom": [[11.298, 0.0, 0.0], [0.0, 11.298, 0.0], [0.0, 0.0, 11.298]], "sites_fractional": [["Al", 0.1237, 0.2277, 0.9491], ["Ta", 0.6752, 0.9972, 0.3622], ["Al", 0.2519, 0.1892, 0.5188], ["Ta", 0.5265, 0.6602, 0.2458], ["Ta", 0.9848, 0.1084, 0.4068], ["O", 0.942, 0.4971, 0.5038], ["O", 0.7973, 0.7817, 0.6674], ["Ta", 0.0093, 0.186, 0.6931], ["O", 0.6553, 0.1513, 0.2664], ["O", 0.1999, 0.5037, 0.7524], ["O", 0.4143, 0.8775, 0.9845], ["O", 0.1094, 0.8766, 0.0622], ["O", 0.701, 0.9092, 0.2277], ["Ta", 0.3599, 0.9325, 0.3367], ["O", 0.4409, 0.2985, 0.3485], ["O", 0.8419, 0.0471, 0.3686], ["O", 0.3129, 0.546, 0.3344], ["O", 0.5944, 0.5615, 0.9277], ["O", 0.004, 0.7894, 0.8784], ["O", 0.862, 0.1965, 0.7861], ["O", 0.3018, 0.0465, 0.4631], ["O", 0.71, 0.0092, 0.6966], ["Al", 0.8382, 0.6687, 0.2524], ["O", 0.6547, 0.0521, 0.0293], ["Ta", 0.6147, 0.2895, 0.3628], ["O", 0.3962, 0.5322, 0.584], ["Ta", 0.9085, 0.8699, 0.7711], ["Ta", 0.9057, 0.6569, 0.5534], ["O", 0.3306, 0.1597, 0.6519], ["O", 0.2429, 0.8104, 0.3936], ["O", 0.7462, 0.5998, 0.5265], ["O", 0.4883, 0.9524, 0.633], ["O", 0.4179, 0.3839, 0.7782], ["O", 0.101, 0.1626, 0.5404], ["O", 0.9923, 0.1546, 0.9992], ["Ta", 0.6287, 0.414, 0.8494], ["Ta", 0.0368, 0.7221, 0.0365], ["O", 0.5462, 0.7208, 0.5763], ["O", 0.6809, 0.893, 0.4872], ["O", 0.4556, 0.795, 0.3035], ["Ta", 0.731, 0.1624, 0.6482], ["O", 0.894, 0.9708, 0.1104], ["O", 0.0174, 0.3504, 0.9194], ["O", 0.0841, 0.4822, 0.323], ["Ta", 0.0465, 0.0263, 0.1017], ["Ta", 0.9169, 0.4192, 0.3618], ["Ta", 0.1358, 0.8377, 0.5307], ["O", 0.3989, 0.1114, 0.8775], ["Ta", 0.3653, 0.028, 0.0292], ["O", 0.3071, 0.9751, 0.1927], ["O", 0.8933, 0.7276, 0.1149], ["Ta", 0.1646, 0.6187, 0.3307], ["O", 0.2001, 0.0934, 0.0222], ["O", 0.2624, 0.339, 0.4937], ["O", 0.7808, 0.2444, 0.0521], ["O", 0.8066, 0.9088, 0.895], ["O", 0.393, 0.6423, 0.8333], ["Ta", 0.5902, 0.5611, 0.5553], ["Ta", 0.5073, 0.7095, 0.9357], ["O", 0.0074, 0.7885, 0.6306], ["O", 0.641, 0.2712, 0.7292], ["O", 0.2579, 0.3082, 0.9458], ["O", 0.1549, 0.1853, 0.7937], ["O", 0.5521, 0.3887, 0.5077], ["O", 0.5818, 0.7936, 0.8038], ["Al", 0.3501, 0.0068, 0.6179], ["O", 0.0492, 0.9542, 0.4605], ["Ta", 0.0471, 0.4854, 0.8041], ["O", 0.5252, 0.5543, 0.3771], ["O", 0.1285, 0.6785, 0.1804], ["O", 0.5031, 0.0095, 0.3592], ["O", 0.6554, 0.1579, 0.4932], ["O", 0.685, 0.6763, 0.242], ["O", 0.9871, 0.0084, 0.7292], ["O", 0.4568, 0.643, 0.0986], ["O", 0.8697, 0.517, 0.2404], ["O", 0.0195, 0.3499, 0.6929], ["O", 0.0587, 0.5803, 0.9514], ["Ta", 0.625, 0.2197, 0.0947], ["Al", 0.876, 0.2729, 0.9324], ["Al", 0.3539, 0.5266, 0.7378], ["O", 0.7861, 0.4002, 0.8801], ["O", 0.9798, 0.2643, 0.3437], ["O", 0.9487, 0.5814, 0.7142], ["O", 0.4644, 0.1316, 0.1051], ["O", 0.7608, 0.3641, 0.399], ["O", 0.0699, 0.0701, 0.2599], ["O", 0.1051, 0.666, 0.4857], ["Ta", 0.3308, 0.2453, 0.8134], ["Ta", 0.6199, 0.8538, 0.6526], ["O", 0.5625, 0.3069, 0.964], ["Ta", 0.3886, 0.4297, 0.4403], ["O", 0.2408, 0.8993, 0.6405], ["Ta", 0.7361, 0.9165, 0.0534], ["O", 0.8985, 0.7134, 0.392], ["O", 0.6378, 0.7873, 0.0285], ["O", 0.887, 0.1693, 0.5628], ["O", 0.6123, 0.3522, 0.2055], ["O", 0.6128, 0.5115, 0.7075]]}, "structure_after_r2scan": {"lattice_angstrom": [[11.488, 0.025, -0.153], [0.025, 11.215, -0.23], [-0.153, -0.23, 11.133]], "sites_fractional": [["Al", 0.1254, 0.2346, 0.9571], ["Ta", 0.6725, 0.9999, 0.3629], ["Al", 0.2488, 0.1875, 0.5205], ["Ta", 0.5273, 0.6566, 0.25], ["Ta", 0.981, 0.1046, 0.4071], ["O", 0.9451, 0.4988, 0.5024], ["O", 0.7949, 0.7836, 0.6652], ["Ta", 0.0117, 0.1858, 0.6961], ["O", 0.6551, 0.1504, 0.2598], ["O", 0.2024, 0.4991, 0.7516], ["O", 0.4194, 0.8752, 0.9835], ["O", 0.1124, 0.8784, 0.0631], ["O", 0.7007, 0.9098, 0.2235], ["Ta", 0.3622, 0.9295, 0.3398], ["O", 0.4467, 0.298, 0.3322], ["O", 0.8411, 0.0415, 0.3637], ["O", 0.313, 0.5404, 0.3293], ["O", 0.5856, 0.5595, 0.9322], ["O", 0.9945, 0.7889, 0.8817], ["O", 0.8633, 0.2027, 0.7843], ["O", 0.3022, 0.0439, 0.4669], ["O", 0.7083, 0.0124, 0.6953], ["Al", 0.834, 0.666, 0.2495], ["O", 0.6479, 0.0449, 0.0245], ["Ta", 0.6192, 0.2929, 0.3583], ["O", 0.3994, 0.5271, 0.5824], ["Ta", 0.9087, 0.8736, 0.7715], ["Ta", 0.8995, 0.6587, 0.5561], ["O", 0.3275, 0.1649, 0.6569], ["O", 0.2422, 0.8114, 0.3954], ["O", 0.7457, 0.5927, 0.5314], ["O", 0.485, 0.9521, 0.6309], ["O", 0.417, 0.3858, 0.7832], ["O", 0.1012, 0.1627, 0.5438], ["O", 0.9958, 0.165, 0.0061], ["Ta", 0.6263, 0.4143, 0.8536], ["Ta", 0.0337, 0.7265, 0.0421], ["O", 0.5489, 0.7176, 0.5703], ["O", 0.6755, 0.8928, 0.4834], ["O", 0.4576, 0.788, 0.3223], ["Ta", 0.7354, 0.1636, 0.6491], ["O", 0.8979, 0.9743, 0.1057], ["O", 0.0175, 0.3559, 0.9204], ["O", 0.0807, 0.4792, 0.3163], ["Ta", 0.0485, 0.031, 0.1018], ["Ta", 0.9174, 0.4197, 0.3564], ["Ta", 0.136, 0.8378, 0.5314], ["O", 0.3893, 0.1048, 0.8774], ["Ta", 0.3628, 0.0274, 0.0318], ["O", 0.3108, 0.9674, 0.1918], ["O", 0.8913, 0.7296, 0.1187], ["Ta", 0.1663, 0.6138, 0.3314], ["O", 0.2, 0.0964, 0.0269], ["O", 0.2663, 0.3311, 0.4795], ["O", 0.7791, 0.2382, 0.0465], ["O", 0.8045, 0.9169, 0.8897], ["O", 0.3936, 0.6472, 0.8271], ["Ta", 0.5916, 0.5553, 0.5563], ["Ta", 0.5056, 0.7169, 0.9346], ["O", 0.0041, 0.793, 0.6277], ["O", 0.642, 0.272, 0.7266], ["O", 0.2593, 0.3133, 0.9584], ["O", 0.1572, 0.1927, 0.798], ["O", 0.5508, 0.381, 0.5077], ["O", 0.5795, 0.7958, 0.8001], ["Al", 0.3484, 0.0089, 0.6259], ["O", 0.047, 0.9512, 0.4593], ["Ta", 0.0516, 0.4873, 0.8029], ["O", 0.5272, 0.5424, 0.3733], ["O", 0.1238, 0.683, 0.1869], ["O", 0.5021, 0.0118, 0.355], ["O", 0.6628, 0.1583, 0.487], ["O", 0.6826, 0.6771, 0.2465], ["O", 0.9906, 0.0133, 0.7404], ["O", 0.4583, 0.6552, 0.0984], ["O", 0.8639, 0.5125, 0.2332], ["O", 0.016, 0.3515, 0.6905], ["O", 0.0656, 0.5845, 0.9549], ["Ta", 0.6267, 0.2155, 0.088], ["Al", 0.8771, 0.2794, 0.9355], ["Al", 0.3535, 0.524, 0.7347], ["O", 0.7814, 0.4039, 0.8912], ["O", 0.9724, 0.2604, 0.3435], ["O", 0.9547, 0.5864, 0.7169], ["O", 0.462, 0.1331, 0.1056], ["O", 0.7623, 0.3695, 0.398], ["O", 0.0756, 0.0703, 0.2639], ["O", 0.1126, 0.6642, 0.4866], ["Ta", 0.3312, 0.2491, 0.824], ["Ta", 0.6171, 0.8556, 0.6511], ["O", 0.5584, 0.2976, 0.9562], ["Ta", 0.3898, 0.4228, 0.4318], ["O", 0.2386, 0.9046, 0.6469], ["Ta", 0.7392, 0.9161, 0.0514], ["O", 0.8936, 0.7101, 0.395], ["O", 0.6501, 0.7814, 0.0185], ["O", 0.8901, 0.161, 0.5633], ["O", 0.6171, 0.3533, 0.1998], ["O", 0.6166, 0.5102, 0.7101]]}, "run_times": ["r²SCAN and HSE06 on the channel's crystal in our DFT code (8 atoms): 227 s on 16 vCPUs (AMD EPYC).", "melt, quench and vibrations of the glass with PET-MAD, 6 runs (99 atoms): 953 to 1,958 s each on 4 vCPUs (AMD EPYC, Intel Xeon).", "r²SCAN relaxation of the glass in our DFT code, 6 runs (99 atoms): 158 to 726 s each on 16 vCPUs (AMD EPYC, Intel Xeon).", "levels of the glass in our DFT code, once with HSE06 and twice with dielectric-dependent PBE0, 6 runs (99 atoms): 234 to 569 s each on 16 vCPUs (AMD EPYC, Intel Xeon).", "melt and quench of the insulator on the channel with PET-MAD, 10 runs (223 atoms): 582 to 955 s each on 16 vCPUs (Intel Xeon).", "r²SCAN relaxation of the stack in our DFT code, 10 runs (223 atoms): 179 to 916 s each on 16 vCPUs (AMD EPYC, Intel Xeon)."]}